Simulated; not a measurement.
{"material": "amorphous SiO₂/largely crystalline HfO₂ with an oxide layer of 50% C and 50% Dy", "family": "dipole layers between amorphous silica and largely crystalline hafnia", "design": {"dopant": "Dy", "codopant": "C", "share": 50}, "added_cations_1e14_per_cm2": {"C": 3.63, "Dy": 3.63}, "method": "Learned potentials made this structure. NEP89 quenched the two films, and PET-MAD relaxed them, and then, with every mass set to 25 u, melted the middle of the stack at 5000 K, held it at 3200 K for 4.5 ps, cooled it to 1400 K in 9 ps and then to 100 K, and relaxed it. r²SCAN in our DFT code at 500 eV (PAW, Γ point, dipole correction) then relaxed it for up to 12 steps, towards 0.12 eV/Å. Atoms tagged 0 stayed where the potentials put them, and those tagged 2 moved as one body. The undoped stacks' and crystalline oxides' values were calculated beforehand in our DFT code, with the same PAW files. A threshold shift is the vacuum step of a blank, which is the same stack with a layer of HfO₂, less this stack's. The learned potential is poor for open 4f shells, so it melted Y in place of Dy, and only the DFT relaxation tells the two apart. There Dy is trivalent, with its 4f electrons held in the core, so their levels are left out of the gap. In trials with C alone, no chain of bonds joined the silica to the hafnia in 12 of 16 cells. The shift of such a cell is that of two separate faces with the oxide between them, and not of a bonded gate stack. About half of the carbon was free CO₂.", "check_against_measurements": "This method missed its check: for six elements, differences between mean shifts were 0.32 V off, where 0.25 was allowed and predicting no change gives 0.44. That supports a large change's direction, and not its size. The other quantities are unchecked. No measured shift was compared for C. Measured with Dy alone, in other stacks: about −0.25 V from a 1 nm cap, of which an unknown share reached the interface (Van Elshocht et al., Journal of Vacuum Science and Technology B 27, 209, 2009).", "limits": "There is no silicon channel, gate metal or fixed charge, and the layer was put at the interface by hand. The potentials have no explicit long-range electrostatics. PET-MAD's energies favour large dipoles more than r²SCAN's do, so it probably exaggerates differences between layers. The slab's free faces can set its gap. The melt's height is fixed by an assumed volume for each oxide, which the added thickness mostly repeats.", "note": "This is one small glass. Its step scatters from glass to glass by 0.6 to 1.2 V, depending on the layer, so only the mean of many is a prediction. A state's shares are as our DFT code divides it among the atoms, and another division would give other shares.", "caution": "Some of these results are doubtful; see the notes after them.", "zero_of_the_shifts": "The blank only adds HfO₂ to HfO₂, which should shift nothing, yet its vacuum step lies 0.26 ± 0.05 V from that of the stack with no layer, for an unknown cause. So the zero of these shifts is unsure by about that much, and those from the blank were mostly more negative than the measured ones.", "threshold_shift_of_all_cells_V": {"mean": -0.302, "standard_error": 0.087, "cells": 124, "mean_from_the_stack_with_no_layer": -0.033}, "r2SCAN": {"vacuum_step_hafnia_less_silica_eV": -0.572, "slab_gap_eV": 4.329, "highest_filled_state_shares": {"O": 0.95, "Si": 0.0, "Hf": 0.04, "C": 0.0, "Dy": 0.0}, "lowest_empty_state_shares": {"O": 0.66, "Si": 0.21, "Hf": 0.07, "C": 0.02, "Dy": 0.04}, "threshold_shift_V": -0.988, "largest_force_left_eV_per_angstrom": 0.107, "dopants": {"C": {"effective_coordination_number": 2.46, "oxygen_bond_angstrom": 1.222, "share_of_its_oxygens_on_Si": 0.0, "share_of_its_oxygens_on_Hf": 0.3}, "Dy": {"effective_coordination_number": 5.72, "oxygen_bond_angstrom": 2.275, "share_of_its_oxygens_on_Si": 0.09, "share_of_its_oxygens_on_Hf": 0.68}}, "Si_O_Si_bridges": 45, "oxygens_on_one_Si": 5, "O_O_bonds": 0}, "structure_from_the_learned_potentials": {"cell_angstrom": [10.5, 10.5, 30.0], "elements": "O O Si O O O O Si Si O O Si O O O Si O O Si Si Si O O Si O O O Si O O Si Si O O O O O Si Si O O O Si Si O O Si O O Si O O O O O O O O O Si O Si Si O O O O Si Si O O Si O Hf O Hf O Hf Hf O O Hf Hf O O O O Hf O O O O O O O Hf O Hf O Hf O Hf O O Hf O O Hf O O O Hf O Hf O O O O O Hf O O O Hf O O O O Hf Hf O Hf Hf Hf O O O Hf O O O O O Hf O C Dy O O O O C O O C O Dy O Dy O Dy C O O O O", "tags": "0111010001010011100100100000110011000100101011101110101000011010111101111122111211212222112221121111121221112222222211111211121212211212222112221111111111111111111111", "positions_angstrom": [[2.293, 9.936, 7.271], [7.796, 0.46, 10.043], [5.392, 6.483, 13.972], [3.076, 5.502, 10.794], [10.026, 10.475, 7.476], [9.278, 6.706, 12.073], [7.614, 9.796, 6.167], [3.198, 8.731, 6.677], [0.568, 2.601, 8.744], [3.267, 4.006, 12.929], [9.346, 1.275, 5.379], [4.008, 0.059, 11.814], [1.461, 1.271, 8.752], [9.196, 4.045, 5.511], [5.838, 3.141, 12.38], [7.393, 6.729, 9.233], [5.477, 7.642, 15.04], [6.15, 9.936, 8.323], [1.002, 10.329, 8.171], [7.453, 3.028, 12.733], [3.392, 6.002, 7.553], [3.493, 7.612, 7.829], [8.115, 4.482, 12.617], [0.441, 7.893, 5.876], [5.853, 1.203, 6.361], [0.282, 7.858, 7.518], [1.754, 5.787, 7.619], [6.083, 5.442, 6.818], [8.294, 7.938, 9.1], [5.076, 0.345, 10.596], [0.398, 6.431, 8.328], [9.341, 2.633, 6.3], [7.297, 5.817, 10.544], [3.866, 3.057, 10.541], [2.081, 8.043, 5.604], [0.166, 2.857, 7.202], [4.703, 9.292, 6.195], [3.029, 4.224, 9.793], [6.062, 10.117, 6.706], [10.09, 9.16, 5.295], [3.255, 1.877, 17.47], [6.029, 2.026, 8.822], [2.889, 5.546, 12.402], [9.2, 10.286, 6.071], [0.909, 9.365, 9.455], [1.517, 3.74, 9.427], [0.98, 9.769, 11.002], [9.614, 5.577, 7.733], [10.261, 0.33, 11.288], [4.233, 2.94, 12.109], [9.746, 2.35, 9.676], [6.267, 6.156, 8.261], [3.97, 6.488, 13.131], [4.55, 5.86, 6.352], [2.478, 10.276, 11.329], [10.116, 6.56, 5.364], [7.469, 5.895, 6.045], [5.995, 3.833, 6.822], [8.076, 2.392, 7.28], [6.256, 0.549, 9.503], [3.799, 1.492, 12.655], [9.087, 5.544, 6.156], [9.06, 1.257, 10.674], [3.85, 4.76, 8.522], [0.7, 8.408, 11.83], [1.316, 5.98, 12.511], [4.635, 9.529, 12.819], [0.309, 6.87, 11.548], [6.465, 2.39, 7.304], [8.356, 2.019, 11.911], [0.415, 6.473, 9.949], [7.845, 5.962, 12.07], [6.388, 4.595, 21.043], [8.239, 0.614, 20.581], [4.63, 0.526, 22.695], [8.122, 1.788, 24.274], [4.493, 7.546, 18.935], [1.142, 6.037, 20.547], [5.098, 1.162, 17.527], [6.368, 2.939, 24.703], [4.705, 4.775, 18.978], [9.925, 8.602, 19.42], [9.868, 4.374, 23.172], [9.844, 1.86, 20.96], [4.629, 5.776, 22.69], [9.875, 0.498, 24.648], [1.118, 0.532, 22.691], [4.624, 7.036, 24.272], [10.076, 3.736, 17.307], [2.815, 7.197, 20.776], [9.877, 8.189, 24.701], [8.125, 8.504, 22.888], [4.626, 8.503, 22.883], [6.364, 10.167, 20.901], [4.35, 10.174, 18.862], [4.622, 1.788, 24.274], [7.9, 2.262, 19.465], [4.59, 6.16, 20.484], [0.913, 2.265, 19.11], [6.439, 3.728, 19.213], [6.324, 2.932, 17.247], [1.119, 1.789, 24.273], [9.964, 4.622, 20.975], [1.119, 3.256, 22.882], [1.121, 7.039, 24.268], [2.883, 9.799, 21.008], [1.063, 7.396, 18.982], [9.7, 3.3, 19.477], [6.378, 0.498, 24.646], [4.622, 3.25, 22.88], [2.871, 5.746, 24.634], [9.874, 9.626, 23.175], [8.117, 5.782, 22.691], [2.87, 4.369, 23.169], [8.119, 3.255, 22.884], [1.113, 5.779, 22.688], [6.124, 10.102, 16.893], [5.206, 2.061, 19.432], [9.893, 7.174, 20.901], [6.072, 3.304, 15.358], [2.769, 4.691, 20.949], [2.872, 8.186, 24.7], [2.877, 1.852, 20.753], [4.447, 0.608, 20.651], [1.061, 9.932, 19.131], [6.372, 5.747, 24.647], [9.867, 9.835, 21.08], [6.372, 8.188, 24.705], [2.756, 8.605, 19.202], [6.377, 9.622, 23.177], [8.13, 0.531, 22.693], [1.098, 0.836, 20.552], [8.113, 6.169, 20.53], [6.37, 4.373, 23.174], [8.145, 4.783, 19.035], [9.869, 2.94, 24.701], [2.872, 0.497, 24.642], [8.123, 7.036, 24.276], [2.871, 2.938, 24.699], [6.371, 7.177, 20.661], [8.968, 0.915, 16.08], [1.124, 8.506, 22.878], [9.868, 5.748, 24.644], [2.875, 9.622, 23.174], [3.333, 10.229, 15.542], [2.338, 9.805, 16.315], [6.424, 8.713, 18.863], [7.527, 2.588, 14.286], [8.4, 9.995, 18.976], [6.683, 6.656, 12.943], [8.294, 7.463, 18.909], [0.752, 4.161, 17.468], [1.729, 3.949, 16.693], [1.01, 4.759, 18.658], [8.622, 8.84, 14.422], [5.514, 5.045, 14.731], [5.386, 9.69, 14.811], [0.059, 2.041, 14.826], [2.903, 3.336, 19.144], [7.789, 9.543, 14.0], [2.476, 1.904, 15.559], [9.755, 1.48, 15.466], [1.303, 0.04, 16.238], [2.515, 8.806, 17.051], [9.448, 8.163, 14.844], [4.786, 1.849, 15.351]]}, "structure_after_r2SCAN": {"cell_angstrom": [10.5, 10.5, 30.0], "elements": "O O Si O O O O Si Si O O Si O O O Si O O Si Si Si O O Si O O O Si O O Si Si O O O O O Si Si O O O Si Si O O Si O O Si O O O O O O O O O Si O Si Si O O O O Si Si O O Si O Hf O Hf O Hf Hf O O Hf Hf O O O O Hf O O O O O O O Hf O Hf O Hf O Hf O O Hf O O Hf O O O Hf O Hf O O O O O Hf O O O Hf O O O O Hf Hf O Hf Hf Hf O O O Hf O O O O O Hf O C Dy O O O O C O O C O Dy O Dy O Dy C O O O O", "tags": "0111010001010011100100100000110011000100101011101110101000011010111101111122111211212222112221121111121221112222222211111211121212211212222112221111111111111111111111", "positions_angstrom": [[2.293, 9.936, 7.271], [7.786, 0.494, 10.072], [5.335, 6.555, 14.004], [3.065, 5.525, 10.759], [10.026, 10.475, 7.476], [9.261, 6.707, 12.08], [7.614, 9.796, 6.167], [3.198, 8.731, 6.677], [0.568, 2.601, 8.744], [3.254, 4.041, 12.887], [9.346, 1.275, 5.379], [4.006, 0.074, 11.836], [1.461, 1.271, 8.752], [9.196, 4.045, 5.511], [5.817, 3.204, 12.237], [7.334, 6.773, 9.277], [5.296, 7.693, 15.098], [6.15, 9.936, 8.323], [1.002, 10.329, 8.171], [7.379, 3.066, 12.743], [3.392, 6.002, 7.553], [3.493, 7.612, 7.829], [8.041, 4.528, 12.659], [0.441, 7.893, 5.876], [5.853, 1.203, 6.361], [0.282, 7.858, 7.518], [1.754, 5.787, 7.619], [6.083, 5.442, 6.818], [8.285, 7.931, 9.073], [5.077, 0.303, 10.599], [0.398, 6.431, 8.328], [9.341, 2.633, 6.3], [7.166, 5.957, 10.64], [3.799, 3.044, 10.51], [2.081, 8.043, 5.604], [0.166, 2.857, 7.202], [4.703, 9.292, 6.195], [3.001, 4.235, 9.779], [6.062, 10.117, 6.706], [10.09, 9.16, 5.295], [2.97, 2.066, 17.642], [6.029, 2.026, 8.822], [2.888, 5.579, 12.368], [9.2, 10.286, 6.071], [0.917, 9.381, 9.463], [1.491, 3.764, 9.404], [0.972, 9.79, 11.013], [9.614, 5.577, 7.733], [10.253, 0.355, 11.3], [4.213, 2.968, 12.07], [9.747, 2.36, 9.685], [6.267, 6.156, 8.261], [3.971, 6.532, 13.073], [4.55, 5.86, 6.352], [2.468, 10.292, 11.357], [10.116, 6.56, 5.364], [7.469, 5.895, 6.045], [5.995, 3.833, 6.822], [8.076, 2.392, 7.28], [6.252, 0.549, 9.514], [3.836, 1.521, 12.632], [9.087, 5.544, 6.156], [9.048, 1.296, 10.711], [3.85, 4.76, 8.522], [0.676, 8.424, 11.823], [1.313, 5.999, 12.493], [4.601, 9.578, 12.896], [0.285, 6.885, 11.549], [6.465, 2.39, 7.304], [8.355, 2.081, 11.947], [0.398, 6.484, 9.948], [7.798, 6.027, 12.148], [6.061, 4.856, 21.18], [7.913, 0.893, 20.744], [4.3, 0.816, 22.856], [7.792, 2.078, 24.434], [4.157, 7.8, 19.1], [0.823, 6.323, 20.713], [4.822, 1.397, 17.693], [6.038, 3.229, 24.863], [4.387, 5.048, 19.112], [9.595, 8.88, 19.586], [9.538, 4.664, 23.332], [9.52, 2.144, 21.112], [4.299, 6.066, 22.85], [9.545, 0.787, 24.809], [0.788, 0.821, 22.851], [4.294, 7.325, 24.432], [9.806, 4.049, 17.464], [2.487, 7.488, 20.95], [9.548, 8.479, 24.861], [7.795, 8.794, 23.048], [4.297, 8.793, 23.043], [6.039, 10.441, 21.062], [4.059, 10.433, 19.036], [4.293, 2.078, 24.434], [7.564, 2.547, 19.646], [4.254, 6.415, 20.639], [0.593, 2.552, 19.271], [6.119, 4.01, 19.333], [6.066, 3.153, 17.355], [0.79, 2.078, 24.433], [9.637, 4.905, 21.125], [0.789, 3.545, 23.042], [0.791, 7.329, 24.428], [2.565, 10.089, 21.164], [0.741, 7.675, 19.146], [9.368, 3.574, 19.644], [6.048, 0.788, 24.806], [4.292, 3.54, 23.04], [2.541, 6.036, 24.794], [9.545, 9.916, 23.335], [7.788, 6.071, 22.851], [2.54, 4.659, 23.329], [7.789, 3.544, 23.044], [0.783, 6.069, 22.848], [5.764, 10.293, 17.032], [4.893, 2.342, 19.58], [9.571, 7.458, 21.066], [5.895, 3.367, 15.428], [2.456, 4.974, 21.096], [2.542, 8.476, 24.86], [2.561, 2.139, 20.894], [4.124, 0.894, 20.814], [0.74, 10.214, 19.294], [6.043, 6.036, 24.808], [9.538, 10.121, 21.237], [6.042, 8.478, 24.865], [2.434, 8.881, 19.374], [6.048, 9.911, 23.337], [7.8, 0.82, 22.853], [0.777, 1.121, 20.711], [7.795, 6.435, 20.69], [6.041, 4.663, 23.334], [7.832, 5.058, 19.181], [9.54, 3.23, 24.861], [2.542, 0.787, 24.802], [7.794, 7.326, 24.436], [2.541, 3.228, 24.86], [6.038, 7.442, 20.828], [8.71, 1.45, 16.469], [0.794, 8.796, 23.038], [9.538, 6.037, 24.804], [2.545, 9.912, 23.335], [2.949, 10.412, 15.568], [2.003, 10.047, 16.432], [6.092, 8.97, 19.09], [7.308, 2.605, 14.292], [8.068, 10.277, 19.14], [6.698, 6.754, 13.078], [7.964, 7.731, 19.086], [0.494, 4.439, 17.645], [1.484, 4.166, 16.894], [0.752, 5.053, 18.808], [8.303, 9.042, 14.77], [5.436, 5.096, 14.723], [5.009, 9.744, 15.006], [-0.208, 2.398, 15.053], [2.601, 3.604, 19.286], [7.473, 9.782, 14.408], [2.183, 2.14, 15.755], [9.489, 1.933, 15.775], [0.984, 0.316, 16.406], [2.212, 9.076, 17.194], [9.137, 8.33, 15.121], [4.49, 2.036, 15.492]]}, "notes_on_the_results": {"known_limit": "Where our DFT code holds a lanthanide's 4f shell in the core, it uses pslibrary's PAW files with an added f projector. That projector was set by agreement with VASP, so a repeat in VASP isn't wholly independent. "}, "run_times": ["melt and quench of 2 cells with the learned potential PET-MAD, 64 runs (166 atoms): 3,417 to 6,874 s each on 4 vCPUs (AMD EPYC, Intel Xeon).", "r²SCAN relaxation in our DFT code, 124 runs (166 atoms): 164 to 922 s each on 16 vCPUs (AMD EPYC, Intel Xeon).", "HSE06 single point in our DFT code, 4 runs (166 atoms): 474 to 797 s each on 16 vCPUs (AMD EPYC, Intel Xeon)."]}